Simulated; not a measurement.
{"formula": "Hf3Si2", "space_group": "P4/mbm", "property": "dilute substitutional solute", "of": {"solute": "Cr"}, "method": {"name": "r²SCAN supercell, relaxed in a fixed cell and corrected for its strain", "program": "dft", "known_error": "In pure non-magnetic metals, plain r²SCAN missed 22 measured heats of solution by 0.13 eV on average and up to 0.5, 32 changes of volume by 0.6 Å³ and up to 3.8, with transition metals' the worst, and 18 bindings with a vacancy by 0.07 eV and up to 0.2, and all three heats at saturation were 0.3 to 0.7 eV too high; no compound was checked."}, "notes": ["One atom of Cr took the place of one of Hf or Si in a supercell of 60 atoms that repeats every 9.9 Å, and the atoms were relaxed in the fixed cell. Each of three unlike sites was calculated.", "An element's sites are numbered in the order in which the structure lists them.", "The values leave out spin–orbit coupling."], "structure": {"cell": {"a": 7.001, "c": 3.658}, "sites": [["Hf", "2a", 0, 0, 0], ["Hf", "4h", 0.1732, 0.6732, 0.5], ["Si", "4g", 0.3764, 0.8764, 0]], "relaxed_in": "r²SCAN", "starting_structure": "a calculated one from the Materials Project"}, "values": {"replaces": "Hf", "site": ["Hf", "2a", 0, 0, 0], "heat_of_solution_from_its_element_eV": 0.6, "chemical_potential_of_the_replaced_atom_for_that_heat_from_its_element_eV": -0.79, "heat_of_solution_at_saturation_eV": 0.68, "change_of_volume_Å3_per_solute_atom": -6.0, "solute_moment_μB": 3.2}, "ground_state": {"method": "r²SCAN", "program": "dft", "energy_above_hull_meV_per_atom": 0, "magnetic_order": "none"}, "notes_on_the_results": {"notes": ["Its heat of solution on Hf1 is 0.60 eV, counted from antiferromagnetic bcc Cr (space group Im-3m). That is for the growth of the host that favours the solute most, with a chemical potential, counted from the element at 0 K, of −0.79 eV for Hf, in equilibrium with solid HfSi from the Materials Project. The heat would be 1.25 eV on Hf2 and 1.78 eV on Si, in the growth that favours each. So those differences needn't be site preferences. The Cr prefers the site of Hf1 to that of Si by 1.58 eV where the host is grown poorest in Hf, and the site of Hf1 to that of Si by 0.91 eV where it is poorest in Si. At saturation the heat on Hf1 is 0.68 eV, with chemical potentials, counted from the elements at 0 K, of −0.08 eV for Cr and −0.79 eV for Hf, in equilibrium with solid HfSi from the Materials Project and solid HfCrSi from the Materials Project. The higher the heat at saturation, the less dissolves. r²SCAN puts the magnetic metal Cr too low in energy beside many of its compounds, so a heat that is counted from it may be some tenths of an eV too high, above all where the solute loses its moment.", "With the Cr on Hf1, relaxing moves the nearest atoms: 4 Si by 0.03 Å inwards; 8 Hf by 0.01 Å inwards. The Cr stays on the site, and as nearest neighbours has 4 Si at 2.74 Å and 8 Hf at 3.16 Å. By the cell's stress and the host's bulk modulus, each atom of Cr would shrink the crystal by 6.0 Å³, or 33% of a mean atom's volume. For the fixed cell's strain, 0.01 eV has been taken off its energy there. The Cr has a moment of 3.19 μB. A real solute's may fluctuate or be screened, which this calculation can't show, and its size and heat depend on it. The cell has a net moment of 1.79 μB, along the solute's. The host's largest moments, up to 0.10 μB, are on 2 Hf at 3.7 Å from the solute's site.", "On Hf2 the Cr would change the volume by −5.1 Å³, has a moment of 2.94 μB, and has 6 Si at 2.71 Å and 4 Hf at 3.17 Å. On Si it would change the volume by +4.4 Å³, has a moment of 2.67 μB, and has 1 Si at 2.46 Å and 8 Hf at 2.76 to 2.83 Å.", "No site between the atoms was calculated. Each cell was relaxed again after the Cr had been pushed 0.3 Å off its place, so that no symmetry could hold it. That gained no more than 0.02 eV. A lower form may still have been missed. Zero-point motion and the entropy of vibrations are left out."]}, "run_times": {"this_property": ["Choice of a supercell: 2 s on 16 vCPUs (AMD EPYC).", "r²SCAN single point (10 atoms, 768 k-points): 33 s on 4 vCPUs (AMD EPYC).", "r²SCAN single point, 2 runs (10 atoms, 768 k-points): 25 to 26 s each on 4 vCPUs (AMD EPYC).", "r²SCAN single point, 6 runs (60 atoms, spin-polarised): from 52 s (3×3×3 k-mesh) to 8.0 min (128 k-points) on 16 vCPUs (AMD EPYC), summing to 23 min.", "r²SCAN relaxation in a fixed cell, 12 runs (60 atoms, 3×3×3 k-mesh): from 34 s (4 steps) to 7.3 min (spin-polarised, 5 steps) on 16 vCPUs (AMD EPYC), summing to 33 min.", "Together these used 15 vCPU-hours.", "Its runs, timed or not, include those on the perfect crystal, but not any shared ones behind its elements' energies and its competing phases."]}}